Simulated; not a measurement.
{"what": "Decomposition of H2 in the gas", "formula": "H2", "about": "The first step by which one uncharged molecule falls into two, in the gas, which competes with atomic layer deposition. Routes of several steps, chains of radicals, reactions between molecules and those on surfaces weren't searched, and any of them can be far faster. The molecule is a precursor, a co-reactant or a possible by-product of a cycle that deposits a conductor, and may never have been made. Formulas show which atoms are joined, and no multiple bonds.", "method": {"program": "The DFT code, in Gaussian basis sets, with all electrons and scalar relativity (X2C), but for the values that are marked as in plane waves.", "search": "The learned potential OrbMol-v2 searched each species' shapes, conformers and spins. It also ranked the breaking of every bond outside a ring, and the usual eliminations, in which an atom or group moves through a ring of up to six to another that then leaves. It sought the saddles of up to six with low products. DFT followed the loss of each ligand from a metal, and what the potential found likeliest of the rest. Retro-ene steps, those that break two bonds of a ring, and most within one alkyl group weren't searched.", "structures": "The lowest few forms of each low spin, and the saddles, were relaxed in PBE0-D3(BJ), which also gave the harmonic vibrations. That used x2c-TZVPPall on C and H, and the energies' basis on other atoms.", "energies": "Single points on those structures, each with a search for lower electronic states, in x2c-TZVPPall (quadruple zeta from K on) with added diffuse functions, and with no counterpoise correction. Open shells are unrestricted, and so is a singlet where that lowers it. Each species has the spin that is lowest in ωB97M-V, which is the main method, and a saddle has the molecule's. ωB97M(2) is a double hybrid, which can fail badly for a partly filled d shell.", "CCSD(T)": "On restricted Hartree–Fock orbitals, in x2c-TZVPPall, plus MP2's change on going to x2c-QZVPPall with added diffuse functions. Hf to Hg instead have cc-pwCVTZ-PP and cc-pwCVQZ-PP, with core potentials. The valence is correlated, with any shells just under it. It isn't extrapolated to a complete basis.", "plane_waves": "Four functionals that are used on metals' surfaces are shown for comparison, and enter no rate. They are PAW single points on the same structures and spins, with 10 Å or more between periodic images, and cutoffs centred on 510 or 570 eV. RPBE has no dispersion, and optB88-vdW is close kin to rev-vdW-DF2, so their agreement shows little.", "thermal_terms": "An ideal gas of rigid rotors with unscaled harmonic vibrations, in one conformer. The entropy of modes under about 100 cm⁻¹ is damped by Grimme's formula. All the methods share these terms, and the spin–orbit shift.", "charges_and_bond_orders": "Intrinsic charges come from the DFT code's own form of intrinsic atomic orbitals, and bond orders are Wiberg–Mayer indices in similar orbitals.", "rates": "A channel with a saddle has transition-state theory's rate, with no tunnelling. One without is a rough ceiling, as no path was calculated: the equilibrium constant, times the rate at which its products would rejoin at every collision of hard spheres 5 Å across. That ceiling and kT/h cap every channel. A barrier to rejoining, a change of spin or the need to line up can make the real rate lower by powers of ten. Each is then slowed to 100 Pa of N2 by Lindemann and Hinshelwood's formula, with strong collisions and harmonic states. They're forward rates alone, and an error of 10 kJ/mol changes one 8-fold at 300 °C. The shared entropies' error can be tenfold too, and isn't in the spread."}, "check_against_measurements": "On 36 measured main-group bond enthalpies (nearly all to H, halogens or alkyls, and none of them to Ga or In), ωB97M-V is off by a mean of 10 kJ/mol (3.1%), and passes the marks that were set beforehand. Those had too few cases like this molecule's fastest channel to check it. Against 5 measured rates of silanes' and aluminium alkyls' eliminations at high pressure, the rates were off by a mean factor of 18.1 in ωB97M-V, 19.8 in PBE0-D3(BJ) and 86.0 in r²SCAN-D4. As free-energy barriers, in ωB97M-V, 8 differences between them of over 0.2 eV (0.68 on average) were 29% off, and 100% had the right sign. So ωB97M-V missed our pass mark (tenfold, with differences under 50% off and 85% right in sign). No transition metal's rate was checked, nor the slowing at low pressure.", "searched": {"starts_of_the_molecule": 8, "channels_ranked_by_the_learned_potential": 1, "saddles_sought": 0, "saddles_that_it_found": 0}, "channels": [{"reaction": "H2 → 2 H", "how": "a covalent bond breaks", "products_less_the_molecule": {"enthalpy_at_298_K_kJ_per_mol": {"ωB97M-V": 431.7, "PBE0-D3(BJ)": 414.9, "r²SCAN-D4": 428.2, "ωB97M(2)": 431.7, "CCSD(T)": 435.3}, "agreement": "They agree on its sign, and span 20 kJ/mol, or 5% of ωB97M-V's.", "the_same_in_plane_waves": {"rev-vdW-DF2": 446.3, "r²SCAN+rVV10": 427.9, "optB88-vdW": 445.0, "RPBE": 419.0}, "PBE0-D3(BJ)_entropy_at_298_K_and_1_bar_J_per_mol_K": 99}, "ceiling_on_the_forward_rate_at_300_°C": {"log10_per_s_in_100_Pa_of_N2": {"ωB97M-V": -31.6, "PBE0-D3(BJ)": -30.1, "r²SCAN-D4": -31.3, "ωB97M(2)": -31.6, "CCSD(T)": -31.9}, "in_ωB97M-V": {"at_high_pressure": {"log10_per_s": -23.7, "Arrhenius_energy_kJ_per_mol": 433, "log10_of_the_prefactor_per_s": 15.8}, "log10_of_the_share_of_10_Pa_of_this_reactant_that_this_step_alone_would_split_at_equilibrium": -15.3}}}], "these_channels_together": {"conditions": "10 Pa of the vapour in 100 Pa of N2. In ωB97M-V at 300 °C the fastest is H2 → 2 H, which has only a ceiling. It's for single molecules, with no oligomer counted.", "fastest_of_them_at_300_°C": "the same in every method", "log10_of_the_ceiling_on_the_forward_rate_per_s": {"100 °C": {"ωB97M-V": -52.4, "PBE0-D3(BJ)": -50.1, "r²SCAN-D4": -51.9, "ωB97M(2)": -52.4, "CCSD(T)": -52.9}, "200 °C": {"ωB97M-V": -39.8, "PBE0-D3(BJ)": -37.9, "r²SCAN-D4": -39.4, "ωB97M(2)": -39.8, "CCSD(T)": -40.2}, "300 °C": {"ωB97M-V": -31.6, "PBE0-D3(BJ)": -30.1, "r²SCAN-D4": -31.3, "ωB97M(2)": -31.6, "CCSD(T)": -31.9}, "400 °C": {"ωB97M-V": -25.8, "PBE0-D3(BJ)": -24.5, "r²SCAN-D4": -25.6, "ωB97M(2)": -25.8, "CCSD(T)": -26.1}}, "spread_across_methods_in_powers_of_ten": {"100 °C": 2.9, "200 °C": 2.3, "300 °C": 1.9, "400 °C": 1.6}, "°C_at_which_the_ceiling_on_the_forward_rate_reaches_0.01_per_s": {"ωB97M-V": "over 800", "PBE0-D3(BJ)": "over 800", "r²SCAN-D4": "over 800", "ωB97M(2)": "over 800", "CCSD(T)": "over 800"}, "°C_at_which_H2 → 2 H_alone_would_split_1%_of_10_Pa_of_its_reactant_at_equilibrium": {"ωB97M-V": "over 800", "PBE0-D3(BJ)": "over 800", "r²SCAN-D4": "over 800", "ωB97M(2)": "over 800", "CCSD(T)": "over 800"}}, "species": [{"species": "H2", "spin_in_ωB97M-V": "singlet", "in_PBE0-D3(BJ)": {"bond_lengths_Å": {"H–H": [0.74]}, "dipole_moment_D": 0.0, "highest_filled_level_eV": -11.97, "orbital_gap_eV": 12.27, "zero_point_energy_kJ_per_mol": 26.3, "entropy_at_298_K_J_per_mol_K": 130, "atoms_Å": "H 0.000 0.000 0.000; H -0.017 0.678 -0.309"}}, {"species": "H", "spin_in_ωB97M-V": "doublet"}], "relaxed_again_in_plane_waves": {"method": "From the same search, relaxed in rev-vdW-DF2 with the spin held, and with vibrations by finite differences. Its entropy is harmonic, at 1 bar, with softer modes raised to 50 cm⁻¹.", "species": [{"species": "H2", "in_rev-vdW-DF2": {"spin": "singlet", "entropy_at_298_K_J_per_mol_K": 131, "wavenumbers_cm⁻¹_(imaginary_as_negative)": "4308"}}]}, "run_times": ["search over shapes, conformers and spins, with the learned potential OrbMol-v2 (2 atoms): 13 s on 4 vCPUs (AMD EPYC).", "rev-vdW-DF2 relaxations and vibrations in plane waves, in the DFT code (2 atoms): 57 s on 8 vCPUs (AMD EPYC).", "single points in four functionals in plane waves, in the DFT code, 3 runs (1 to 2 atoms): 35 to 71 s each on 8 vCPUs (AMD EPYC).", "PBE0-D3(BJ) relaxations and vibrations, in the DFT code, 2 runs (1 to 2 atoms): 3 to 4 s each on 4 vCPUs (AMD EPYC).", "single points in four functionals, with PBE0's charges and bond orders, in the DFT code, 2 runs (1 to 2 atoms): 4 to 6 s each on 4 vCPUs (AMD EPYC).", "survey of the ways to fall apart, with the learned potential OrbMol-v2 (2 atoms): 15 s on 4 vCPUs (AMD EPYC).", "CCSD(T) in a triple-zeta basis, and MP2 in a quadruple-zeta one, in the DFT code, 2 runs (1 to 2 atoms): 2 to 3 s each on 4 vCPUs (AMD EPYC)."]}